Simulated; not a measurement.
{"formula": "Pt6Cu2B", "space_group": "Fm-3m", "property": "orbital make-up of the electronic states", "method": {"name": "r²SCAN, with Löwdin's projections of the states", "program": "our DFT code", "known_error": "In our tests on 61 crystals, our DFT code and VASP agreed within 0.05 eV on a centre and 1 point on a share nine times in ten, but another choice of orbitals often changes a share by 10 to 60% of itself, and typically moves a centre by 0.1 eV, or by 0.3 for an early metal's d and 0.7 for a metal's p."}, "notes": ["Our DFT code projects the states on free atoms' orbitals, made orthogonal by Löwdin's method, and our own script averages over energy, so counts and shares are approximate.", "A shell's centre is the mean energy of the middle 80% of its filled states, over all its element's atoms, and its marks are the means around their 10% and 90% points. Its count includes its share of the bonds, so a formally empty shell has one too.", "Energies are from the Fermi level, and states are counted down to −12 eV, or −17 for B 2p. A shell may have gaps between its marks, so its centre is a mean and needn't be a level. Weight in a distant band can pull a mark far out, and the centre too.", "Densities of states are of both spins, and are converged to about 5%, except beside narrow peaks and in dips. Those at the Fermi level are averaged over about 0.1 eV, so beside a steep edge they take in its tail.", "The rest of the states lies in shells that aren't named, such as most elements' outer s, or in no orbital, as between the atoms. Most metals' empty p shells aren't projected on, so their neighbours' counts and shares take in part of that weight.", "These states are calculated without spin–orbit coupling, which would split Pt 5d."], "values": {"filled_shells": {"Pt 5d": {"electrons_per_atom": 9.0, "centre_eV": -3.35, "lower_mark_eV": -6.0, "upper_mark_eV": -0.7}, "Cu 3d": {"electrons_per_atom": 9.8, "centre_eV": -1.87, "lower_mark_eV": -3.5, "upper_mark_eV": -0.8}, "B 2p": {"electrons_per_atom": 2.5, "centre_eV": -6.03, "lower_mark_eV": -8.0, "upper_mark_eV": -1.9}}, "states_at_the_fermi_level_per_eV_per_atom": 0.78, "mean_states_per_eV_per_atom_in_ranges_from_the_fermi_level": {"−1.5 to 0 eV": 1.42, "−0.3 to 0 eV": 0.99, "0 to 0.3 eV": 0.6, "0 to 1.5 eV": 0.28}, "shares_at_the_fermi_level_percent": {"Pt 5d": 80, "Cu 3d": 7, "B 2p": 3, "the rest": 10}, "states_at_the_fermi_level_per_eV_per_atom_of_its_element": {"Pt 5d": 0.94, "Cu 3d": 0.24, "B 2p": 0.23}}, "structure": {"cell": {"a": 7.969}, "sites": [["Pt", "24e", 0.2583, 0, 0], ["Cu", "8c", 0.25, 0.25, 0.25], ["B", "4a", 0, 0, 0]], "relaxed_in": "r²SCAN", "starting_structure": "a calculated one, made by putting other elements into a structure from the Materials Project or the Crystallography Open Database and relaxing it with the learned potential PET-OMat"}, "ground_state": {"method": "r²SCAN", "program": "our DFT code", "energy_above_hull_meV_per_atom": 41, "magnetic_order": "none"}, "notes_on_the_results": {"notes": ["Within 1.5 eV of the Fermi level the density of states, per eV and atom and averaged over about 0.1 eV, is highest (2.33) at −0.80 eV. It stays above half of that from −1.83 to −0.58 eV, which reaches beyond those 1.5 eV. Within 1.5 eV of the Fermi level it is lowest (0.088) at +1.00 eV."]}, "run_times": {"this_property": ["Our DFT code, r²SCAN single point with density of states (9 atoms, 8×8×8 k-mesh, 14×14×14 k-mesh for the density of states): 27 s on 4 vCPUs (AMD EPYC)."]}}